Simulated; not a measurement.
{"formula": "CdZn2S3", "space_group": "Cc", "property": "point defect", "of": {"defect": "interstitial H"}, "method": {"name": "HSE06 supercell at one k-point, with the atoms held where r²SCAN left them after a search in PBEsol, and corrected for its size", "program": "VASP 6.6.1, with our DFT code for the band gap and the permittivities, and pydefect 0.10.1 for the correction", "known_error": "Hydrogen's levels were 0.09 eV from measured ones on average in eight semiconductors."}, "notes": ["Charges from +1 to −1 were calculated, in a supercell of 48 atoms whose images lie 10.3 Å apart. There, at one mean-value k-point, away from Γ, VASP relaxed ten defect structures with PBEsol, and then, with r²SCAN, the best at each charge that the defect held. A relaxation stops, often at its first step in the second functional, once it is predicted to gain under 4 meV more in the first or 8 meV in the second, and that gain is counted. One that runs out of steps may have up to 50 meV left. The size correction (after Kumagai and Oba) uses a static permittivity of 8.8 to 8.9 by axis.", "Only its likeliest places were calculated, so a lower one may have been missed. Only the nearest neighbours are listed, so longer bonds may be left out.", "The remaining notes are on the crystal's structure and ground state.", "The gap in r²SCAN is typically 20 to 30% too narrow, by our tests."], "caution": "Some of these results are doubtful; see the notes after them.", "values": {"host_band_gap_eV": 2.82, "stable_charges": [1, -1], "transition_levels": [{"charges": "+1/-1", "above_valence_band_eV": 2.12, "below_conduction_band_eV": 0.7}]}, "structure": {"cell": {"a": 6.787, "b": 11.804, "c": 6.76, "beta": 109.08}, "sites": [["Cd", "4a", 0, 0.0869, 0], ["Zn", "4a", 0.0004, 0.417, 0.0028], ["Zn", "4a", 0.0017, 0.2547, 0.5038], ["S", "4a", 0.1053, 0.4185, 0.3696], ["S", "4a", 0.1357, 0.2625, 0.8717], ["S", "4a", 0.1386, 0.0947, 0.3946]], "relaxed_in": "r²SCAN", "starting_structure": "a calculated one from the Alexandria database"}, "ground_state": {"method": "r²SCAN", "program": "our DFT code", "energy_above_hull_meV_per_atom": 10, "magnetic_order": "none"}, "notes_on_the_results": {"notes": ["VASP then ran HSE06 on three of the defect's structures and on the perfect cell, with the atoms held. Those are the states that were stable in r²SCAN or might become so, and the hybrid hasn't tested any other charge. The valence-band top is the perfect cell's highest level, moved by r²SCAN's step from its k-point to the true top, and the gap of 2.8 eV is HSE06's by our DFT code.", "As the Fermi level rises through the gap, the defect's charge goes from +1 to −1. (+1/−1) lies 2.12 eV above the valence-band top and 0.70 eV below the conduction-band bottom. It takes more than one electron at once (negative U), and there the charge 0 lies 0.67 eV higher by a hydrogen-like estimate.", "Counting from the valence-band top, the study from r²SCAN's energies, in the same gap, has (+1/−1) at 2.03 eV.", "At a charge of +1, it has 1 S at 1.35 Å, and one Zn atom has moved 0.7 Å away from it. At a charge of −1, it has 1 Zn at 1.78 Å and 2 Cd at 2.05 to 2.19 Å.", "HSE06 often makes so wide a gap too narrow, by a few tenths of an eV or, in the widest, by over 2 eV, so levels may lie further from one edge or both than is given, and one just inside the true gap may be missed."]}, "run_times": {"this_property": ["Our DFT code, r²SCAN single point (12 atoms, 36 k-points): 7 s on 4 vCPUs (AMD EPYC 9R45).", "Our DFT code, HSE06 single point (12 atoms, 36 k-points): 59 s on 16 vCPUs (AMD EPYC).", "Our DFT code, r²SCAN single point with band energies (12 atoms, 80 k-points, bands at 4 k-points): 21 s on 4 vCPUs (AMD EPYC).", "Our DFT code, r²SCAN DFPT Γ-point phonons, permittivity and Born charges with their ground state (12 atoms, 4×4×4 k-mesh, further k-points of its own for the field's response): 87 s on 16 vCPUs (AMD EPYC).", "pydefect, finite-size charge corrections, 15 runs: 2 to 3 s each on 4 vCPUs, summing to 32 s.", "Its runs, timed or not, include those on the perfect crystal, and the semilocal search for the defect's structures."]}}